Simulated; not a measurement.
{"material": "amorphous SiO₂/largely crystalline HfO₂ with an oxide layer of 75% C and 25% Lu", "family": "dipole layers between amorphous silica and largely crystalline hafnia", "design": {"dopant": "Lu", "codopant": "C", "share": 75}, "added_cations_1e14_per_cm2": {"C": 5.44, "Lu": 1.81}, "method": "Learned potentials made this structure. NEP89 quenched the two films, and PET-MAD relaxed them, and then, with every mass set to 25 u, melted the middle of the stack at 5000 K, held it at 3200 K for 4.5 ps, cooled it to 1400 K in 9 ps and then to 100 K, and relaxed it. r²SCAN at 500 eV (PAW, Γ point, dipole correction) then relaxed it for up to 12 steps, towards 0.12 eV/Å. Atoms tagged 0 stayed where the potentials put them, and those tagged 2 moved as one body. The undoped stacks' and crystalline oxides' values were calculated beforehand in the DFT code, with the same PAW files. A threshold shift is the vacuum step of a blank, which is the same stack with a layer of HfO₂, less this stack's. In trials with C alone, no chain of bonds joined the silica to the hafnia in 12 of 16 cells. The shift of such a cell is that of two separate faces with the oxide between them, and not of a bonded gate stack. About half of the carbon was free CO₂.", "check_against_measurements": "This method missed its check: for six elements, differences between mean shifts were 0.32 V off, where 0.25 was allowed and predicting no change gives 0.44. That supports a large change's direction, and not its size. The other quantities are unchecked. No measured shift was compared for C. No measured shift was compared for Lu.", "limits": "There is no silicon channel, gate metal or fixed charge, and the layer was put at the interface by hand. The potentials have no explicit long-range electrostatics. PET-MAD's energies favour large dipoles more than r²SCAN's do, so it probably exaggerates differences between layers. The slab's free faces can set its gap. The melt's height is fixed by an assumed volume for each oxide, which the added thickness mostly repeats.", "note": "This is one small glass. Its step scatters from glass to glass by 0.6 to 1.2 V, depending on the layer, so only the mean of many is a prediction. A state's shares are as the DFT code divides it among the atoms, and another division would give other shares.", "zero_of_the_shifts": "The blank only adds HfO₂ to HfO₂, which should shift nothing, yet its vacuum step lies 0.26 ± 0.05 V from that of the stack with no layer, for an unknown cause. So the zero of these shifts is unsure by about that much, and those from the blank were mostly more negative than the measured ones.", "threshold_shift_of_all_cells_V": {"mean": -0.466, "standard_error": 0.112, "cells": 119, "mean_from_the_stack_with_no_layer": -0.196}, "r2SCAN": {"vacuum_step_hafnia_less_silica_eV": -0.959, "slab_gap_eV": 4.149, "highest_filled_state_shares": {"O": 0.91, "Si": 0.0, "Hf": 0.05, "C": 0.0, "Lu": 0.04}, "lowest_empty_state_shares": {"O": 0.4, "Si": 0.0, "Hf": 0.6, "C": 0.0, "Lu": 0.0}, "threshold_shift_V": -0.331, "largest_force_left_eV_per_angstrom": 0.497, "dopants": {"C": {"effective_coordination_number": 2.15, "oxygen_bond_angstrom": 1.181, "share_of_its_oxygens_on_Si": 0.0, "share_of_its_oxygens_on_Hf": 0.31}, "Lu": {"effective_coordination_number": 5.01, "oxygen_bond_angstrom": 2.185, "share_of_its_oxygens_on_Si": 0.25, "share_of_its_oxygens_on_Hf": 0.75}}, "Si_O_Si_bridges": 47, "oxygens_on_one_Si": 2, "O_O_bonds": 0}, "structure_from_the_learned_potentials": {"cell_angstrom": [10.5, 10.5, 30.0], "elements": "O O O Si O Si Si Si Si O O O Si O O Si O O Si O Si O O Si O Si O Si O Si O O O O O Si O O Si O Si O O O O O O Si O O O O O O O Si O Si Si Si Si O Si O O O O O Si O O O O Hf O Hf Hf O O O O O O O O O Hf Hf O O O Hf O Hf O O O O Hf O Hf O O O Hf O Hf Hf O O O O Hf Hf Hf O Hf Hf O Hf O O O Hf Hf Hf O O O Hf O Hf O O O O O O O O Hf O O O O C O C O O C O Lu O O Lu O C O C C O O O O O O", "tags": "10100111100101111100001100001000111111010101001000010001111010110101010022122122122221112121112222212211211121221221111211112212122111212111122211111111111111111111111", "positions_angstrom": [[3.188, 5.413, 10.097], [8.64, 5.703, 7.594], [2.291, 9.842, 9.211], [5.654, 4.928, 6.784], [6.681, 10.021, 8.893], [5.95, 0.915, 9.166], [0.838, 4.166, 12.174], [3.38, 6.803, 10.913], [1.784, 4.914, 9.332], [6.353, 4.644, 8.23], [8.553, 8.902, 7.475], [1.043, 2.566, 12.402], [1.719, 0.686, 8.575], [8.285, 0.914, 11.999], [7.961, 6.148, 11.87], [9.292, 10.236, 11.456], [4.688, 0.492, 10.124], [0.324, 0.119, 11.816], [2.967, 1.622, 6.006], [2.766, 3.223, 5.694], [8.082, 9.222, 8.973], [2.188, 3.916, 8.063], [7.702, 7.934, 9.944], [1.415, 1.291, 11.499], [8.873, 7.211, 5.446], [7.969, 4.474, 8.44], [9.904, 9.843, 5.434], [2.728, 4.519, 6.648], [9.756, 4.44, 12.397], [0.227, 0.651, 5.976], [0.451, 7.987, 6.816], [4.494, 1.259, 5.512], [7.365, 3.464, 12.114], [9.165, 10.097, 9.825], [8.463, 4.457, 9.959], [2.82, 8.376, 9.38], [1.379, 1.58, 9.884], [6.394, 7.971, 12.474], [8.563, 2.838, 6.053], [2.929, 0.946, 11.96], [8.208, 5.837, 6.023], [6.849, 1.934, 10.051], [2.876, 1.287, 7.6], [5.651, 1.407, 12.339], [8.455, 3.114, 7.666], [5.592, 3.574, 5.918], [1.787, 5.043, 13.118], [9.53, 8.482, 6.262], [0.432, 0.506, 7.591], [6.58, 5.996, 5.976], [1.726, 0.815, 5.313], [1.989, 7.648, 10.625], [4.114, 5.325, 6.91], [0.811, 6.047, 8.602], [7.326, 1.817, 5.637], [7.727, 7.715, 11.575], [4.44, 9.552, 12.596], [4.445, 0.446, 11.75], [4.923, 8.085, 13.113], [1.43, 6.865, 7.35], [7.059, 1.932, 11.663], [1.761, 5.754, 6.199], [8.394, 4.628, 11.573], [0.965, 4.301, 10.545], [8.563, 4.352, 5.367], [3.909, 6.891, 12.446], [5.712, 1.647, 7.751], [4.271, 7.901, 10.018], [5.797, 2.002, 6.18], [8.843, 8.801, 12.094], [2.737, 7.598, 7.98], [9.898, 2.016, 5.672], [8.156, 3.054, 22.873], [9.63, 10.052, 24.258], [9.078, 7.879, 15.603], [9.632, 3.053, 24.258], [1.793, 8.302, 23.155], [3.878, 8.636, 17.423], [0.426, 4.801, 24.625], [2.906, 6.552, 22.87], [0.897, 8.977, 18.464], [5.627, 6.554, 22.676], [8.485, 1.304, 24.686], [3.234, 4.803, 24.684], [8.154, 6.556, 22.874], [4.424, 1.75, 20.658], [2.717, 2.95, 20.482], [5.48, 6.609, 20.499], [0.425, 8.303, 24.628], [9.613, 5.754, 17.376], [5.626, 10.053, 22.677], [0.631, 10.244, 20.21], [1.855, 4.769, 21.048], [5.128, 7.294, 16.996], [0.379, 3.052, 22.67], [5.674, 1.302, 24.633], [2.908, 3.053, 22.87], [8.485, 8.305, 24.687], [4.38, 3.052, 24.26], [3.739, 0.382, 15.817], [7.043, 1.304, 23.162], [3.232, 1.304, 24.683], [4.357, 4.321, 19.821], [4.209, 8.204, 20.742], [7.045, 4.804, 23.16], [1.421, 8.163, 20.929], [0.413, 6.298, 20.566], [9.074, 2.679, 20.597], [0.377, 10.052, 22.671], [6.71, 4.916, 21.01], [0.377, 6.553, 22.671], [8.486, 4.805, 24.685], [2.77, 8.271, 19.113], [7.041, 8.304, 23.163], [1.795, 4.801, 23.155], [6.191, 9.968, 19.357], [0.082, 7.424, 17.17], [7.845, 8.766, 19.528], [4.146, 6.608, 18.861], [4.377, 10.052, 24.261], [6.592, 6.896, 18.702], [9.297, 7.122, 19.735], [6.902, 8.057, 16.144], [3.029, 5.041, 18.206], [1.794, 1.303, 23.154], [9.63, 6.553, 24.258], [7.253, 1.619, 21.097], [5.674, 4.802, 24.63], [9.705, 4.589, 20.394], [4.378, 6.551, 24.26], [5.629, 3.052, 22.676], [4.758, 10.188, 20.642], [1.43, 7.059, 15.854], [2.96, 10.162, 19.689], [3.232, 8.303, 24.682], [9.252, 9.735, 20.361], [0.425, 1.304, 24.626], [1.719, 1.344, 21.125], [6.862, 8.004, 21.09], [2.285, 3.252, 18.618], [5.982, 3.077, 20.387], [2.905, 10.053, 22.87], [8.154, 10.054, 22.874], [5.673, 8.303, 24.635], [10.215, 1.51, 19.641], [1.081, 3.186, 16.244], [4.597, 7.696, 14.662], [2.752, 10.386, 15.473], [0.481, 2.213, 16.303], [3.966, 5.646, 16.478], [4.484, 3.61, 14.164], [4.024, 2.614, 14.509], [2.806, 6.237, 14.591], [1.701, 4.177, 16.157], [8.554, 8.694, 17.536], [8.282, 5.386, 18.899], [1.548, 6.367, 18.732], [5.994, 1.631, 17.306], [7.695, 3.27, 19.222], [7.854, 4.167, 15.893], [8.143, 8.209, 16.38], [7.065, 4.649, 16.611], [1.761, 9.905, 15.113], [4.916, 4.651, 13.87], [8.58, 3.643, 15.175], [5.384, 2.217, 18.11], [6.608, 1.105, 16.491]]}, "structure_after_r2SCAN": {"cell_angstrom": [10.5, 10.5, 30.0], "elements": "O O O Si O Si Si Si Si O O O Si O O Si O O Si O Si O O Si O Si O Si O Si O O O O O Si O O Si O Si O O O O O O Si O O O O O O O Si O Si Si Si Si O Si O O O O O Si O O O O Hf O Hf Hf O O O O O O O O O Hf Hf O O O Hf O Hf O O O O Hf O Hf O O O Hf O Hf Hf O O O O Hf Hf Hf O Hf Hf O Hf O O O Hf Hf Hf O O O Hf O Hf O O O O O O O O Hf O O O O C O C O O C O Lu O O Lu O C O C C O O O O O O", "tags": "10100111100101111100001100001000111111010101001000010001111010110101010022122122122221112121112222212211211121221221111211112212122111212111122211111111111111111111111", "positions_angstrom": [[3.178, 5.367, 10.059], [8.64, 5.703, 7.594], [2.308, 9.85, 9.215], [5.654, 4.928, 6.784], [6.681, 10.021, 8.893], [5.967, 0.925, 9.156], [0.808, 4.163, 12.075], [3.418, 6.768, 10.815], [1.765, 4.897, 9.306], [6.353, 4.644, 8.23], [8.553, 8.902, 7.475], [0.934, 2.568, 12.371], [1.719, 0.686, 8.575], [8.277, 0.839, 12.001], [7.854, 6.126, 11.861], [9.321, 10.2, 11.446], [4.671, 0.546, 10.074], [0.347, 0.094, 11.805], [2.967, 1.622, 6.006], [2.766, 3.223, 5.694], [8.082, 9.222, 8.973], [2.188, 3.916, 8.063], [7.758, 7.892, 9.883], [1.393, 1.305, 11.489], [8.873, 7.211, 5.446], [7.969, 4.474, 8.44], [9.904, 9.843, 5.434], [2.728, 4.519, 6.648], [9.764, 4.55, 12.348], [0.227, 0.651, 5.976], [0.451, 7.987, 6.816], [4.494, 1.259, 5.512], [7.426, 3.413, 12.116], [9.165, 10.097, 9.817], [8.451, 4.46, 9.956], [2.839, 8.388, 9.362], [1.352, 1.574, 9.873], [6.434, 8.131, 12.283], [8.563, 2.838, 6.053], [2.932, 1.054, 11.923], [8.208, 5.837, 6.023], [6.879, 1.917, 10.053], [2.876, 1.287, 7.6], [5.653, 1.402, 12.321], [8.455, 3.114, 7.666], [5.592, 3.574, 5.918], [1.847, 5.061, 12.878], [9.53, 8.482, 6.262], [0.432, 0.506, 7.591], [6.58, 5.996, 5.976], [1.726, 0.815, 5.313], [2.033, 7.637, 10.603], [4.114, 5.325, 6.91], [0.811, 6.047, 8.602], [7.326, 1.817, 5.637], [7.779, 7.696, 11.508], [4.364, 9.56, 12.433], [4.421, 0.502, 11.689], [4.972, 8.14, 12.907], [1.43, 6.865, 7.35], [7.085, 1.894, 11.663], [1.761, 5.754, 6.199], [8.374, 4.629, 11.564], [0.911, 4.232, 10.452], [8.563, 4.352, 5.367], [4.024, 6.864, 12.306], [5.712, 1.647, 7.751], [4.301, 7.876, 9.932], [5.797, 2.002, 6.18], [8.931, 8.73, 12.032], [2.737, 7.598, 7.98], [9.898, 2.016, 5.672], [8.34, 3.237, 22.26], [9.814, 10.236, 23.645], [9.186, 7.986, 15.006], [9.815, 3.236, 23.645], [1.976, 8.486, 22.542], [4.107, 8.785, 16.918], [0.609, 4.984, 24.012], [3.089, 6.736, 22.257], [1.067, 9.194, 17.905], [5.81, 6.738, 22.063], [8.668, 1.487, 24.073], [3.417, 4.986, 24.071], [8.338, 6.739, 22.261], [4.633, 1.911, 20.079], [2.922, 3.088, 19.901], [5.666, 6.811, 19.93], [0.609, 8.486, 24.016], [9.734, 5.886, 16.77], [5.809, 10.236, 22.064], [0.8, 10.425, 19.61], [2.058, 4.963, 20.405], [5.296, 7.396, 16.484], [0.563, 3.235, 22.057], [5.858, 1.486, 24.02], [3.092, 3.236, 22.257], [8.669, 8.488, 24.074], [4.563, 3.235, 23.647], [4.383, 0.706, 15.686], [7.227, 1.487, 22.549], [3.416, 1.487, 24.07], [4.538, 4.434, 19.236], [4.398, 8.4, 20.173], [7.228, 4.987, 22.547], [1.595, 8.353, 20.349], [0.583, 6.488, 19.967], [9.263, 2.883, 20.016], [0.56, 10.235, 22.058], [6.896, 5.101, 20.392], [0.561, 6.736, 22.058], [8.67, 4.989, 24.072], [2.939, 8.458, 18.541], [7.225, 8.487, 22.55], [1.978, 4.984, 22.542], [6.377, 10.178, 18.756], [0.147, 7.615, 16.697], [8.015, 8.974, 18.901], [4.286, 6.75, 18.36], [4.56, 10.236, 23.648], [6.767, 7.095, 18.142], [9.528, 7.339, 19.019], [7.031, 8.235, 15.594], [3.145, 5.192, 17.746], [1.977, 1.486, 22.541], [9.814, 6.736, 23.645], [7.461, 1.813, 20.488], [5.858, 4.985, 24.017], [9.862, 4.818, 19.837], [4.561, 6.735, 23.647], [5.813, 3.235, 22.063], [4.936, 10.368, 20.039], [1.52, 7.378, 15.377], [3.155, 10.349, 19.077], [3.416, 8.486, 24.069], [9.414, 9.933, 19.744], [0.609, 1.487, 24.013], [1.92, 1.5, 20.522], [7.07, 8.202, 20.481], [2.45, 3.359, 18.046], [6.178, 3.249, 19.771], [3.088, 10.236, 22.258], [8.337, 10.237, 22.261], [5.857, 8.486, 24.022], [10.395, 1.716, 19.074], [1.027, 3.539, 15.869], [4.706, 7.735, 14.437], [3.359, 10.767, 15.352], [0.402, 2.582, 15.921], [4.071, 5.698, 16.038], [4.23, 3.564, 13.754], [3.471, 2.781, 14.15], [2.836, 6.302, 14.308], [1.672, 4.52, 15.766], [8.727, 8.911, 16.91], [8.431, 5.573, 18.323], [1.67, 6.578, 18.149], [6.504, 1.704, 16.933], [7.907, 3.459, 18.601], [7.804, 4.482, 15.425], [8.279, 8.374, 15.78], [7.038, 5.102, 16.066], [2.335, 10.371, 14.979], [4.966, 4.396, 13.389], [8.502, 3.812, 14.807], [5.729, 2.317, 17.57], [7.252, 1.162, 16.249]]}, "run_times": ["melt and quench of 2 cells with the learned potential PET-MAD, 64 runs (167 atoms): 2,391 to 5,762 s each on 4 vCPUs (AMD EPYC, Intel Xeon).", "r²SCAN relaxation, 122 runs (167 atoms): 195 to 1,183 s each on 16 vCPUs (AMD EPYC, Intel Xeon).", "HSE06 single point, 4 runs (167 atoms): 502 to 599 s each on 16 vCPUs (AMD EPYC).", "r²SCAN relaxation (167 atoms): 534 s on 16 vCPUs (AMD EPYC)."]}